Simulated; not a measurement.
{"formula": "Ca4LaPd2", "space_group": "P2_1/m", "property": "electric field gradients and quadrupole couplings", "method": {"name": "r²SCAN", "program": "our DFT code", "known_error": "In our tests on 74 crystals, 83 quadrupole couplings of various elements lay typically 10% from the measured ones, and within 25% four times in five, though small ones can be far off."}, "notes": ["The gradients are for atoms at rest. Vzz is the tensor's principal value of largest size. A coupling is the size of eQVzz/h, for the isotope's tabulated quadrupole moment Q (Stone, IAEA, INDC(NDS)-0833, 2021). A site's number counts its element's sites in the structure's order."], "caution": "Some of these results are doubtful; see the notes after them.", "structure": {"cell": {"a": 8.182, "b": 6.609, "c": 8.417, "beta": 112.46}, "sites": [["Ca", "2e", 0.1081, 0.25, 0.4783], ["Ca", "2e", 0.8422, 0.25, 0.7699], ["Ca", "4f", 0.2657, 0.5008, 0.9162], ["La", "2e", 0.4755, 0.25, 0.351], ["Pd", "2e", 0.1026, 0.25, 0.1303], ["Pd", "2e", 0.4763, 0.25, 0.7389]], "relaxed_in": "r²SCAN", "starting_structure": "a calculated one from the Alexandria database"}, "values": {"sites": {"Ca1": {"Vzz_1e21_V_per_m2": -1.82, "asymmetry": 0.29, "isotope": "43Ca", "quadrupole_coupling_size_MHz": 1.8, "highest_NQR_line_MHz": 0.382}, "Ca2": {"Vzz_1e21_V_per_m2": 1.86, "asymmetry": 0.26, "isotope": "43Ca", "quadrupole_coupling_size_MHz": 1.83, "highest_NQR_line_MHz": 0.39}, "Ca3": {"Vzz_1e21_V_per_m2": -1.56, "asymmetry": 0.94, "isotope": "43Ca", "quadrupole_coupling_size_MHz": 1.54, "highest_NQR_line_MHz": 0.3}, "La": {"Vzz_1e21_V_per_m2": -4.24, "asymmetry": 0.23, "Vzz_axis": "along b", "isotope": "139La", "quadrupole_coupling_size_MHz": 21.1, "highest_NQR_line_MHz": 4.5}, "Pd1": {"Vzz_1e21_V_per_m2": 10.2, "asymmetry": 0.74, "isotope": "105Pd", "quadrupole_coupling_size_MHz": 163, "highest_NQR_line_MHz": 44.9}, "Pd2": {"Vzz_1e21_V_per_m2": 3.58, "asymmetry": 0.25, "isotope": "105Pd", "quadrupole_coupling_size_MHz": 57.2, "highest_NQR_line_MHz": 17.0}}}, "ground_state": {"method": "r²SCAN", "program": "our DFT code", "energy_above_hull_meV_per_atom": 99, "magnetic_order": "none"}, "notes_on_the_results": {"notes": ["The gradient at Pd1 and Pd2 is what is left of large parts that cancel. In our repeats of gradients over 0.3 × 10²¹ V/m² that passed our other checks, our DFT code's and VASP's sizes differed by over a quarter at 3 of 36 sites of Pd and 12 of 55 of Pt.", "At Ca1, Ca2, Ca3, Pd1 and Pd2, a coarser mesh of k-points may change the gradient by up to a quarter, or by 0.04 × 10²¹ V/m² where it is small.", "Where the asymmetry is near 1, Vzz's sign and axis say little.", "The remaining notes are on the crystal's structure and ground state.", "Started from a learned potential's guess instead, DFT relaxes the crystal into another form, with space group P2_1/m and 30.59 Å³ per atom, which is 6 meV per atom lower, and which the energy above the hull doesn't count."]}, "run_times": {"this_property": ["Our DFT code, r²SCAN single point with electric field gradients, 2 runs (14 atoms): 17 s (216 k-points) and 46 s (448 k-points) on 16 vCPUs (Intel Xeon)."]}}